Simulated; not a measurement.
{"formula": "YCuO3", "space_group": "P6_3cm", "property": "relaxed structure and formation energy", "method": {"name": "r²SCAN", "program": "dft", "known_error": "On oxides and halides in our tests, it missed measured formation enthalpies by 0.07 eV per atom and volumes by 1% on average. Its competing phases and elements may have used any of our builds. Put on one zero, their energies agreed within 0.13 meV per atom in nine of ten, but about one magnetic run in fifty ended in another state."}, "notes": ["A learned potential took the relaxation's first steps, and DFT finished it. No distortion of lower symmetry was looked for, except any that an order of spins or orbitals brings, so the crystal may be unstable against one.", "The hull is built from a list of measured and predicted phases of these elements, in the same method. Most of those were relaxed by a learned potential and then loosely by DFT, which in a few left the potential's cell as it was.", "In our tests the cohesive energies of 22 transition metals missed by 0.4 eV per atom on average, and a compound carries its elements' errors in proportion.", "A label such as Y1 counts that element's sites, in the structure's order.", "The formation energy is relative to hcp Y (ferromagnetic in r²SCAN, unlike the real metal; the moments lower that metal by about 40 meV per Y atom), fcc Cu and O₂ molecules.", "The relaxed crystal is itself among the listed phases, one from the Materials Project."], "caution": "Some of these results are doubtful; see the notes after them.", "values": {"formation_energy_eV_per_atom": -2.237, "energy_above_hull_meV_per_atom": 70, "cohesive_energy_eV_per_atom": 5.54, "band_gap_eV": 0.0, "states_at_fermi_level_per_eV_per_atom": 0.15, "unenhanced_sommerfeld_coefficient_mJ_per_K2_per_mol_of_atoms": 0.35, "density_g_per_cm3": 5.46, "volume_Å3_per_atom": 12.18, "magnetic_order": "none", "dimensions_of_bonding": 3, "is_polar": true, "nearest_neighbours_Å": {"Cu–O": 1.8, "Y–O": 2.27}, "neighbours": {"Y1 and Y2": "7 O at 2.27 to 2.44 Å [more O from 3.06 Å]", "Cu": "5 O (2 at 1.80 and 3 at 2.07 Å, the nearest two 180° apart) [CuO₅ trigonal bipyramid]", "O1 and O2": "3 Cu at 2.07 Å and 1 Y at 2.33 to 2.44 Å", "O3 and O4": "1 Cu at 1.80 Å and 3 Y at 2.27 to 2.30 Å"}, "shortest_distances_of_other_pairs_Å": {"Y–Cu": 3.25, "Cu–Cu": 3.58, "Y–Y": 3.58}, "lowest_mixture_of_other_formulas": [{"formula": "YCu2O4", "space_group": "C2/c", "share_of_atoms": 0.7, "formation_energy_eV_per_atom": -1.91, "structure_is_from": "the Materials Project"}, {"formula": "Y2O3", "space_group": "Ia-3", "share_of_atoms": 0.25, "formation_energy_eV_per_atom": -3.871, "structure_is_from": "the Materials Project"}, {"formula": "O2", "space_group": "C2/m", "share_of_atoms": 0.05, "formation_energy_eV_per_atom": -0.028, "structure_is_from": "the Materials Project"}], "energy_above_that_mixture_meV_per_atom": 70}, "structure": {"cell": {"a": 6.195, "c": 10.995}, "sites": [["Y", "2a", 0, 0, 0], ["Y", "4b", "1/3", "2/3", 0.0369], ["Cu", "6c", 0.3335, 0, 0.2719], ["O", "2a", 0, 0, 0.2883], ["O", "4b", "1/3", "2/3", 0.259], ["O", "6c", 0.3138, 0, 0.1085], ["O", "6c", 0.3523, 0, 0.4357]], "relaxed_in": "r²SCAN", "before_relaxation": {"source": "a calculated one from the Alexandria database", "space_group": "P6_3cm", "cell": {"a": 6.268, "c": 11.121}, "sites": [["Y", "2a", 0, 0, 0], ["Y", "4b", "1/3", "2/3", 0.0373], ["Cu", "6c", 0.3336, 0, 0.272], ["O", "2a", 0, 0, 0.2893], ["O", "4b", "1/3", "2/3", 0.2578], ["O", "6c", 0.3141, 0, 0.1077], ["O", "6c", 0.3522, 0, 0.4365]]}}, "notes_on_the_results": {"notes": ["The states at the Fermi level are averaged over about 0.1 eV. Its bands overlap so little that this average may be what gives it most of them, so they and the Sommerfeld coefficient are only rough.", "Through its 7 O, each Y shares edges with 6 Y and 3 Cu, and corners with 3 Cu. Through its 5 O, Cu shares edges with 3 Y, and corners with 3 Y and 6 Cu (Cu–O–Cu 119 to 120°).", "Another structure of this formula, one from Alexandria in space group Pbcm, lies 62 meV per atom below the crystal. That structure has a formation energy of −2.299 eV per atom and 12.1 Å³ per atom, and is listed with 20 atoms in its primitive cell. On its own mesh of k-points, that structure's gap is 1.4 eV in r²SCAN.", "No lower state came from starting with parallel or opposed spins.", "Any gap is under 0.05 eV, as the valence and conduction bands touch or nearly do.", "Its bands, in r²SCAN, touch or overlap only slightly, and that functional can close a real gap."]}, "run_times": {"relaxation_and_ground_state": ["The learned potential PET-MAD, first guess at the structure, which DFT may not use (30 atoms): 19 s on 4 vCPUs (AMD EPYC).", "r²SCAN single point, 4 runs (30 atoms): from 29 s (81 k-points, light settings) to 46 s (48 k-points, spin-polarised) on 4 vCPUs (AMD EPYC), summing to 2.5 min.", "r²SCAN single point, 8 runs: from 15 s (30 atoms, 81 k-points, spin-polarised, light settings) to 2.2 min (60 atoms, 54 k-points, spin-polarised, light settings) on 16 vCPUs, summing to 5.8 min.", "r²SCAN relaxation (30 atoms, 144 k-points, 5 steps): 26 s on 16 vCPUs (AMD EPYC).", "r²SCAN single point with band energies, 3 runs (30 atoms, 196 k-points): from 29 s (bands at 27 k-points) to 78 s (bands at 218 k-points) on 16 vCPUs (AMD EPYC), summing to 2.6 min.", "Together these used 2.6 vCPU-hours."]}}